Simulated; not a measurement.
{"formula": "CaBiSc2O6", "space_group": "R3", "property": "effective masses", "method": {"name": "r²SCAN without spin–orbit coupling or phonons, as the bare bands' conductivity masses, averaged over each edge's carriers at 300 K", "program": "The DFT code and BoltzTraP2 26.3.1"}, "notes": ["A carrier's mass is the harmonic mean over directions.", "The distance to the next band is the least at one k-point, among the states within 0.1 eV of the edge.", "The moments are held in their order, which a real crystal may have lost at 300 K. Another order, even of nearly the same energy, can halve or double a heavy mass.", "Values are capped at 50 mₑ. A heavier mass is only rough, and the interpolation's noise can make it far too light.", "The remaining notes are on the crystal's structure and ground state.", "r²SCAN can choose the wrong magnetic order, or give one to a crystal that really has none."], "caution": "Some of these results are doubtful; see the notes after them.", "structure": {"cell": {"a": 5.605, "c": 14.448}, "sites": [["Ca", "3a", 0, 0, 0], ["Bi", "3a", 0, 0, 0.4902], ["Sc", "3a", 0, 0, 0.2765], ["Sc", "3a", 0, 0, 0.7768], ["O", "9b", 0.017, 0.3915, 0.5414], ["O", "9b", 0.0265, 0.6162, 0.0457]], "relaxed_in": "r²SCAN", "starting_structure": "a calculated one from the Alexandria database"}, "values": {"electron_mass_mₑ": 6.8, "electron_masses_by_direction_mₑ": {"in the ab plane": 4.7, "along c": "over 50"}, "electron_density_of_states_mass_mₑ": 11, "effective_density_of_conduction_states_at_300_K_per_cm3": 9.2e+20, "distance_to_the_next_conduction_band_of_its_spin_eV": 3.55, "hole_mass_mₑ": 9.4, "hole_masses_by_direction_mₑ": {"in the ab plane": 6.9, "along c": 36}, "hole_density_of_states_mass_mₑ": 18, "effective_density_of_valence_states_at_300_K_per_cm3": 1.9e+21, "distance_to_the_next_valence_band_of_its_spin_eV": 1.05}, "ground_state": {"method": "r²SCAN", "program": "dft", "energy_above_hull_meV_per_atom": 76, "magnetic_order": "antiferromagnetic", "kind_of_order_is_decided_in_this_method": false}, "notes_on_the_results": {"notes": ["Electrons: 4.74 mₑ in the ab plane and 56 along c, with a harmonic mean of 6.82. Their density-of-states mass, with all bands and valleys, is 11.0 mₑ. At the edge's own wavevector, the next band of its spin lies 3.88 eV higher. Among the states within 0.1 eV of the edge, that vertical distance falls to about 3.55 eV.", "The gap of these bands, 0.55 eV, is well under HSE06's, 1.29, so their edges may be other states than the real ones, or have other shapes.", "The magnetic cell is twice as large as the crystal's primitive cell. That folds the bands, so the next band can be the same one, brought from another wavevector.", "The remaining notes are on the crystal's structure and ground state.", "The magnetic order is undecided, since the lowest states are too close to rank with confidence.", "The gap depends on the order: in r²SCAN and on the same k-points, another state, with a net moment of 1.0 μB per formula unit, has a gap that is 0.30 eV narrower.", "Where a spin is spread over several atoms, as here, the gap in r²SCAN was typically about half of HSE06's in our tests.", "By the formula's charges, its Bi has a partly filled s shell, so in the real crystal those ions may split into two valences, and have no moments. In our tests the lowest forms of BaBiO₃, SrBiO₃ and BiO₂ had two Bi sites and no moments."], "on_the_method": {"known_error": "We have no test on magnets or on bands as narrow as its electrons' and holes', whose masses depend strongly on the functional, and whose real carriers often hop as small polarons."}}, "run_times": {"this_property": ["r²SCAN single point with band energies, 5 runs (20 atoms, 196 k-points, spin-polarised): from 18 s (bands at 2 k-points) to 2.1 min (bands at 320 k-points) on 16 vCPUs (AMD EPYC), summing to 6.2 min.", "BoltzTraP2, band interpolation and Boltzmann transport (20 atoms, 4 bands, 297 irreducible k-points): 3 s on 4 vCPUs (AMD EPYC).", "Together these used 1.7 vCPU-hours."]}}